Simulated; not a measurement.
{"formula": "Sc3Pd4Ge2Si2", "space_group": "Immm", "property": "electric field gradients and quadrupole couplings", "method": {"name": "r²SCAN", "program": "our DFT code", "known_error": "In our tests on 74 crystals, 83 quadrupole couplings of various elements lay typically 10% from the measured ones, and within 25% four times in five, though small ones can be far off."}, "notes": ["The gradients are for atoms at rest. Vzz is the tensor's principal value of largest size. A coupling is the size of eQVzz/h, for the isotope's tabulated quadrupole moment Q (Stone, IAEA, INDC(NDS)-0833, 2021). A site's number counts its element's sites in the structure's order.", "The gradient at Pd is what is left of large parts that cancel. In our repeats of gradients over 0.3 × 10²¹ V/m² that passed our other checks, our DFT code's and VASP's sizes differed by over a quarter at 3 of 36 sites of Pd and 12 of 55 of Pt."], "caution": "Some of these results are doubtful; see the notes after them.", "values": {"sites": {"Sc1": {"Vzz_1e21_V_per_m2": 0.65, "asymmetry": 0.62, "Vzz_axis": "along a", "isotope": "45Sc", "quadrupole_coupling_size_MHz": 3.46, "highest_NQR_line_MHz": 0.711}, "Sc2": {"Vzz_1e21_V_per_m2": 0.99, "asymmetry": 0.94, "Vzz_axis": "along b", "isotope": "45Sc", "quadrupole_coupling_size_MHz": 5.27, "highest_NQR_line_MHz": 1.02}, "Pd": {"Vzz_1e21_V_per_m2": -3.98, "asymmetry": 0.11, "isotope": "105Pd", "quadrupole_coupling_size_MHz": 63.6, "highest_NQR_line_MHz": 19.0}, "Ge": {"Vzz_1e21_V_per_m2": 10.1, "asymmetry": 0.11, "isotope": "73Ge", "quadrupole_coupling_size_MHz": 47.7, "highest_NQR_line_MHz": 7.94}, "Si": {"Vzz_1e21_V_per_m2": 2.31, "asymmetry": 0.58}}}, "structure": {"cell": {"a": 3.951, "b": 6.887, "c": 13.374}, "sites": [["Sc", "2a", 0, 0, 0], ["Sc", "4j", 0.5, 0, 0.377], ["Pd", "8l", 0, 0.299, 0.3221], ["Ge", "4h", 0, 0.1894, 0.5], ["Si", "4i", 0, 0, 0.2207]], "relaxed_in": "r²SCAN", "starting_structure": "a calculated one from the Open Quantum Materials Database"}, "ground_state": {"method": "r²SCAN", "program": "our DFT code", "energy_above_hull_meV_per_atom": 0, "magnetic_order": "none"}, "notes_on_the_results": {"notes": ["At Pd, Ge and Si, a coarser mesh of k-points may change the gradient by up to a quarter, or by 0.04 × 10²¹ V/m² where it is small.", "Where the asymmetry is near 1, Vzz's sign and axis say little."]}, "run_times": {"this_property": ["Our DFT code, r²SCAN single point with electric field gradients (11 atoms, 1,024 k-points): 13 s on 16 vCPUs (AMD EPYC).", "Our DFT code, r²SCAN single point with electric field gradients (11 atoms, 540 k-points): 29 s on 4 vCPUs (AMD EPYC).", "Together these used 5.4 vCPU-minutes."]}}